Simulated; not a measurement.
{"formula": "HfAsSe", "space_group": "Immm", "property": "optical response and colour of a metal", "method": {"name": "r²SCAN", "program": "dft", "known_error": "In our tests on 21 metals, its reflectance near 633 nm missed the measured one by 4 percentage points in the median, but by 19 to 28 in copper, TiN and AuAl₂, and in an earlier test by 38 in VN."}, "notes": ["The spectrum is that of independent particles, without local fields or spin–orbit coupling. The free electrons' damping isn't calculated, but taken as 0.1 eV. The transitions between bands are smeared by 0.1 eV, and their lifetimes, which would smooth peaks and dips, are left out.", "A reflectance is a flat surface's at normal incidence, and the colour is that of its mirror reflection in daylight. They and ε are means over polarisations. The film is free-standing and has that mean ε, and the sunlight is AM1.5G. The sphere is far smaller than the wavelength, and a value for a range is a mean over photon energy.", "The lowest plasmon is taken as the first energy at which ε₁ rises through zero with an ε₂ under 2, or under 5 if that zero is sharp. The strongest peak of energy loss can lie far higher. Over 8 eV ε₁ often grazes zero, so the plasmon can be many eV wide, and another zero could have counted. Its energy hasn't been tested against measurement."], "values": {"unscreened_plasma_energy_of_free_electrons_eV": 1.51, "least_unscreened_plasma_energy_over_polarisations_eV": 0.87, "polarisation_of_plasmon_and_onset": "along a", "lowest_plasmon_eV": 20.27, "interband_onset_eV": null, "reflectance_percent": {"450 nm": 42, "550 nm": 41, "633 nm": 42, "650 nm": 42}, "permittivity_at_633_nm": {"ε1": 5.1, "ε2": 15}, "interband_ε2": {"0.5 eV": 29, "0.75 eV": 12, "1 eV": 9.5, "1.25 eV": 9.6, "1.5 eV": 13, "2 eV": 13, "3 eV": 12, "5 eV": 11}, "colour_CIELAB": {"L*": 70, "a*": 1, "b*": 0, "C*": 1}, "sunlight_absorbed_by_an_opaque_piece_percent": 56, "daylight_through_a_10_nm_film_percent": 36, "width_of_hyperbolic_range_eV": 0.59, "absorption_of_a_small_sphere_in_water_um2_per_um3": {"400 to 700 nm": 9.5, "700 to 1350 nm": 6.3}, "mean_interband_ε2_from_800_to_2500_nm": 12}, "structure": {"cell": {"a": 3.657, "b": 5.206, "c": 12.719}, "sites": [["Hf", "4i", 0, 0, 0.3686], ["As", "4g", 0, 0.2376, 0], ["Se", "4j", 0.5, 0, 0.2113]], "relaxed_in": "r²SCAN", "starting_structure": "a calculated one from the Alexandria database"}, "ground_state": {"method": "r²SCAN", "program": "dft", "energy_above_hull_meV_per_atom": 9, "magnetic_order": "none"}, "notes_on_the_results": {"notes": ["The free electrons' plasma energy is 1.51 eV (2.3 along a, 0.9 along b and 0.9 along c). The plasmon is given for light polarised along a, where the crystal conducts best. That polarisation's ε₁ first rises through zero at 1.39 eV, but with an ε₂ of 4.7 that is too damped to count as a plasmon. With such a loss a zero counts only if its width is under a fifth of its energy, and this one's width is 0.45 eV. The lowest zero that is sharp, or has little loss, is the plasmon at 20.27 eV.", "Up to 8 eV, the mean ε₂ of the transitions between bands has local peaks of 22 at 1.8 eV and 16 at 3.8 eV. For light polarised along a, the ε₂ of the transitions between bands is already over 1 at 0.3 eV, the lowest energy that is looked at, so no onset is given. A clear window, in which it stays under 1 just above the plasmon, is looked for only where the plasmon lies under 5 eV.", "At 633 nm, by axis, ε is 8.7 + 3.5i along a, −5.5 + 33i along b and 12 + 7.7i along c. Depending on the polarisation, it reflects 27% along a, 64% along b and 36% along c, a contrast of 38 points by the unrounded values.", "Between 0.5 and 5 eV, a small sphere of it in water absorbs with its most prominent peak at 1.30 eV, where its cross-section for each volume is 9.8 μm² per μm³ and ε is −2.0 + 5.4i for the polarisation that absorbs most. By 5 eV that cross-section has risen further, to 40. The sphere's plasmon needs ε₁ near −3.5 and a small ε₂.", "From 0.50 eV to 1.09 eV the crystal is hyperbolic: ε₁ is negative for one polarisation and positive for another, and in both larger in size than ε₂. The loss matters least at 0.64 eV, where ε is −39 + 29i along a, 26 + 4.4i along b and 12 + 15i along c. Its lower end is set by the negative ε₁, and just beyond it ε is −69 + 72i along a. Its upper end is set by the negative ε₁, and just beyond it ε is −7.9 + 8.0i along a."]}, "run_times": {"this_property": ["r²SCAN single point with independent-particle optics (6 atoms, 480 k-points, 240-point k-mesh for the optics, 104 bands, k·p interpolation between the k-points): 68 s on 4 vCPUs (AMD EPYC)."]}}